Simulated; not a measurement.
{"series": "on several surfaces: first Sn(tBu)(NMe₂)₃ binds at X–H and loses NMe₂ as HNMe₂; and in this step H₂O replaces the grafted group's NMe₂ with OH, releasing HNMe₂", "what_changes": "the surface", "about": "These values are gathered from the members' own records, and the series may have further members that aren't given here. A pair of members is compared in the methods that have both. The methods disagree on it if two put it in opposite orders, each by more than any stated margin, and it's otherwise too close to tell if one is within that margin. Signs are counted likewise. A percentage is null where the mean size is within the margin. Agreement between methods doesn't show that they're right.", "quantities": [{"quantity": "the barrier from the lowest earlier minimum on the surface to the saddle, in eV"}, {"quantity": "the largest rise on the whole way from the reactants to the products, any desorption included, in eV"}, {"quantity": "the saddle's energy from the gas, in eV"}, {"quantity": "the adsorption energy, in eV", "methods_and_checks": ["Plane-wave PAW DFT on slabs in the DFT code, with no zero-point terms. A learned potential proposed the structures, r²SCAN+rVV10 converged them, and any other method is a single point on those. This sort of step missed our check against measurements. Against 4 measured apparent activation energies, of silanes with silica's OH and of water with Al–CH₃, with zero-point terms added, r²SCAN+rVV10 was off by 0.27 eV on average (31% of their mean size), and too low in 2. On the same structures the error was 0.26 eV (30%) in HSE06-D3(BJ), 0.28 eV (33%) in rev-vdW-DF2, 0.48 eV (56%) in RPBE. Of 5 differences over 0.3 eV between those cases, r²SCAN+rVV10 had the right sign in 3, and was off by 0.45 eV (55%) on average. One reference was measured in supercritical CO₂, and one is our slope through two measured rates. No barrier of a metal precursor, or on a nitride, was checked. As a rough test of energies, one molecule's ligand exchanges in r²SCAN+rVV10 released this share of a whole cycle's measured heat, which includes the film's condensation: 72% for Al₂O₃. RPBE has no dispersion term, so can put a state that dispersion binds, as it does a large adsorbed molecule, far too high. The methods' agreement is therefore also counted without it."], "members": [{"member": "hydroxylated bixbyite In₂O₃(111), with 3.4 bridging OH per nm²", "note": "Its own record lists a doubt.", "r²SCAN+rVV10": -0.8, "HSE06-D3(BJ)": -0.75, "rev-vdW-DF2": -0.73, "RPBE": -0.38, "ωB97M-V": -0.74}, {"member": "hydroxylated rutile SnO₂(110), with 4.7 terminal OH and 4.7 bridging OH per nm²", "note": "Its own record lists a doubt.", "r²SCAN+rVV10": -0.72, "HSE06-D3(BJ)": -0.66, "rev-vdW-DF2": -0.58, "RPBE": -0.17}, {"member": "hydroxylated wurtzite ZnO(0001), with 5.6 bridging OH per nm²", "note": "Its own record lists a doubt. Its largest rise ends at a product far above its lowest.", "r²SCAN+rVV10": -0.96, "HSE06-D3(BJ)": -0.85, "rev-vdW-DF2": -0.77, "RPBE": -0.2, "ωB97M-V": -0.92}, {"member": "hydroxylated β-Ga₂O₃(010), with 5.8 terminal OH and 5.8 bridging OH per nm²", "note": "Its own record lists a doubt. It counts from a metastable form of the surface, which other members may not.", "r²SCAN+rVV10": -0.88, "HSE06-D3(BJ)": -0.73, "rev-vdW-DF2": -0.68, "RPBE": -0.03, "ωB97M-V": -0.77}], "agreement": {"margin": 0.03, "all methods but RPBE": {"on_each_member's_sign": {"agree": 4, "disagree": 0}, "on_each_pair's_order": {"agree": 5, "disagree": 1}}, "all methods": {"on_each_member's_sign": {"agree": 3, "disagree": 0, "too_close_to_tell": 1}, "on_each_pair's_order": {"agree": 2, "disagree": 3, "too_close_to_tell": 1}}, "HSE06-D3(BJ) against r²SCAN+rVV10": {"on_each_member's_sign": {"agree": 4, "disagree": 0}, "on_each_pair's_order": {"agree": 5, "disagree": 0, "too_close_to_tell": 1}, "mean_difference": 0.0925, "mean_absolute_difference_as_percent_of_the_mean_size": 11.0, "mean_absolute_difference_in_changes_between_members_as_percent_of_their_mean_size": 43.8}, "rev-vdW-DF2 against r²SCAN+rVV10": {"on_each_member's_sign": {"agree": 4, "disagree": 0}, "on_each_pair's_order": {"agree": 5, "disagree": 1}, "mean_difference": 0.15, "mean_absolute_difference_as_percent_of_the_mean_size": 17.9, "mean_absolute_difference_in_changes_between_members_as_percent_of_their_mean_size": 55.0}, "ωB97M-V against r²SCAN+rVV10": {"on_each_member's_sign": {"agree": 3, "disagree": 0}, "on_each_pair's_order": {"agree": 2, "disagree": 0, "too_close_to_tell": 1}, "mean_difference": 0.07, "mean_absolute_difference_as_percent_of_the_mean_size": 8.0, "mean_absolute_difference_in_changes_between_members_as_percent_of_their_mean_size": 43.8}, "RPBE against r²SCAN+rVV10": {"on_each_member's_sign": {"agree": 3, "disagree": 0, "too_close_to_tell": 1}, "on_each_pair's_order": {"agree": 2, "disagree": 3, "too_close_to_tell": 1}, "mean_difference": 0.645, "mean_absolute_difference_as_percent_of_the_mean_size": 76.8, "mean_absolute_difference_in_changes_between_members_as_percent_of_their_mean_size": 187.5}}}, {"quantity": "the reaction energy, in eV", "methods_and_checks": ["Plane-wave PAW DFT on slabs in the DFT code, with no zero-point terms. A learned potential proposed the structures, r²SCAN+rVV10 converged them, and any other method is a single point on those. This sort of step missed our check against measurements. Against 4 measured apparent activation energies, of silanes with silica's OH and of water with Al–CH₃, with zero-point terms added, r²SCAN+rVV10 was off by 0.27 eV on average (31% of their mean size), and too low in 2. On the same structures the error was 0.26 eV (30%) in HSE06-D3(BJ), 0.28 eV (33%) in rev-vdW-DF2, 0.48 eV (56%) in RPBE. Of 5 differences over 0.3 eV between those cases, r²SCAN+rVV10 had the right sign in 3, and was off by 0.45 eV (55%) on average. One reference was measured in supercritical CO₂, and one is our slope through two measured rates. No barrier of a metal precursor, or on a nitride, was checked. As a rough test of energies, one molecule's ligand exchanges in r²SCAN+rVV10 released this share of a whole cycle's measured heat, which includes the film's condensation: 72% for Al₂O₃. RPBE has no dispersion term, so can put a state that dispersion binds, as it does a large adsorbed molecule, far too high. The methods' agreement is therefore also counted without it."], "members": [{"member": "hydroxylated bixbyite In₂O₃(111), with 3.4 bridging OH per nm²", "note": "Its own record lists a doubt.", "r²SCAN+rVV10": -0.24, "HSE06-D3(BJ)": -0.16, "rev-vdW-DF2": -0.22, "RPBE": -0.92, "ωB97M-V": -0.16}, {"member": "hydroxylated rutile SnO₂(110), with 4.7 terminal OH and 4.7 bridging OH per nm²", "note": "Its own record lists a doubt. In RPBE another of its products lies lower.", "r²SCAN+rVV10": -0.4, "HSE06-D3(BJ)": -0.2, "rev-vdW-DF2": -0.28, "RPBE": -0.76}, {"member": "hydroxylated wurtzite ZnO(0001), with 5.6 bridging OH per nm²", "note": "Its own record lists a doubt. Its largest rise ends at a product far above its lowest.", "r²SCAN+rVV10": -0.74, "HSE06-D3(BJ)": -0.79, "rev-vdW-DF2": -0.88, "RPBE": -1.88, "ωB97M-V": -0.67}, {"member": "hydroxylated β-Ga₂O₃(010), with 5.8 terminal OH and 5.8 bridging OH per nm²", "note": "Its own record lists a doubt. It counts from a metastable form of the surface, which other members may not.", "r²SCAN+rVV10": -0.52, "HSE06-D3(BJ)": -0.53, "rev-vdW-DF2": -0.53, "RPBE": -1.34, "ωB97M-V": -0.46}], "agreement": {"margin": 0.03, "all methods but RPBE": {"on_each_member's_sign": {"agree": 4, "disagree": 0}, "on_each_pair's_order": {"agree": 6, "disagree": 0}}, "all methods": {"on_each_member's_sign": {"agree": 4, "disagree": 0}, "on_each_pair's_order": {"agree": 5, "disagree": 1}}, "HSE06-D3(BJ) against r²SCAN+rVV10": {"on_each_member's_sign": {"agree": 4, "disagree": 0}, "on_each_pair's_order": {"agree": 6, "disagree": 0}, "mean_difference": 0.055, "mean_absolute_difference_as_percent_of_the_mean_size": 17.9, "mean_absolute_difference_in_changes_between_members_as_percent_of_their_mean_size": 51.9}, "rev-vdW-DF2 against r²SCAN+rVV10": {"on_each_member's_sign": {"agree": 4, "disagree": 0}, "on_each_pair's_order": {"agree": 6, "disagree": 0}, "mean_difference": -0.0025, "mean_absolute_difference_as_percent_of_the_mean_size": 15.3, "mean_absolute_difference_in_changes_between_members_as_percent_of_their_mean_size": 50.0}, "ωB97M-V against r²SCAN+rVV10": {"on_each_member's_sign": {"agree": 3, "disagree": 0}, "on_each_pair's_order": {"agree": 3, "disagree": 0}, "mean_difference": 0.07, "mean_absolute_difference_as_percent_of_the_mean_size": 14.0, "mean_absolute_difference_in_changes_between_members_as_percent_of_their_mean_size": 4.0}, "RPBE against r²SCAN+rVV10": {"on_each_member's_sign": {"agree": 4, "disagree": 0}, "on_each_pair's_order": {"agree": 5, "disagree": 1}, "mean_difference": -0.75, "mean_absolute_difference_as_percent_of_the_mean_size": 157.9, "mean_absolute_difference_in_changes_between_members_as_percent_of_their_mean_size": 153.1}}}]}